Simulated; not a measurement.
{"formula": "MoCrB2", "space_group": "I4_1md", "property": "electric field gradients and quadrupole couplings", "method": {"name": "r²SCAN", "program": "dft", "known_error": "In our tests on 74 crystals, none a known magnet or with a U, 83 quadrupole couplings lay typically 10% from the measured ones, but small ones can be far off, and in four salts with nearly degenerate d orbitals Fe's Mössbauer splittings were mostly 1.6 to 3 times too large."}, "notes": ["The gradients are for atoms at rest. Vzz is the tensor's principal value of largest size. A coupling is the size of eQVzz/h, for the isotope's tabulated quadrupole moment Q (Stone, IAEA, INDC(NDS)-0833, 2021). A site's number counts its element's sites in the structure's order.", "The gradients are those of the magnetic state, whose order, uneven filling of the orbitals or slight distortion can give a site a gradient or an asymmetry that the structure's symmetry forbids. Where it makes a site's atoms differ, the largest is given. An NQR line leaves out the hyperfine field of that order, which would split it.", "The remaining notes are on the crystal's structure and ground state.", "r²SCAN puts the magnetic metals Cr, Fe and Co too low in energy beside many of their compounds, so one that has been made can seem unstable, most of all where that element is among its competing phases.", "r²SCAN can give a metal moments that are too large, or that the real one lacks, and can choose the wrong order."], "caution": "Some of these results are doubtful; see the notes after them.", "structure": {"cell": {"a": 3.037, "c": 16.335}, "sites": [["Mo", "4a", 0, 0, 0], ["Cr", "4a", 0, 0, 0.394], ["B", "4a", 0, 0, 0.5446], ["B", "4a", 0, 0, 0.8565]], "relaxed_in": "r²SCAN", "starting_structure": "a calculated one from the Open Quantum Materials Database"}, "values": {"sites": {"Mo": {"Vzz_1e21_V_per_m2": -1.55, "asymmetry": 0.63, "isotope": "95Mo", "quadrupole_coupling_size_MHz": 0.826, "highest_NQR_line_MHz": 0.233}, "Cr": {"Vzz_1e21_V_per_m2": 1.12, "asymmetry": 0.13, "isotope": "53Cr", "quadrupole_coupling_size_MHz": 4.05, "highest_NQR_line_MHz": 2.03}, "B1": {"Vzz_1e21_V_per_m2": -0.29, "asymmetry": 0.61, "Vzz_axis": "at right angles to c", "isotope": "11B", "quadrupole_coupling_size_MHz": 0.282, "highest_NQR_line_MHz": 0.149}, "B2": {"Vzz_1e21_V_per_m2": 0.18, "asymmetry": 0.02, "Vzz_axis": "at right angles to c", "isotope": "11B", "quadrupole_coupling_size_MHz": 0.177, "highest_NQR_line_MHz": 0.089}}}, "ground_state": {"method": "r²SCAN", "program": "dft", "energy_above_hull_meV_per_atom": 29, "magnetic_order": "antiferromagnetic"}, "notes_on_the_results": {"notes": ["By Löwdin's projections, B1's p orbital along the axis of Vzz holds 0.91 electrons, and the two across it 0.86 each on average; B2's p orbital along the axis of Vzz holds 0.82 electrons, and the two across it 0.90 each on average. These counts move charge from anions to cations, so they compare only between sites with like neighbours, and to about 0.03 electron. In our tests an imbalance of under 0.2 electron followed the gradient poorly.", "At Mo and Cr, a coarser mesh of k-points may change the gradient by up to a quarter, or by 0.04 × 10²¹ V/m² where it is small."]}, "run_times": {"this_property": ["r²SCAN single point with electric field gradients, 2 runs (16 atoms, spin-polarised): 47 s (576 k-points) and 89 s (1,200 k-points) on 16 vCPUs (AMD EPYC).", "r²SCAN single point (16 atoms, 576 k-points, spin-polarised): 57 s on 16 vCPUs (AMD EPYC).", "Together these used 51 vCPU-minutes."]}}